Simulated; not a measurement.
{"material": "amorphous Zn₁O₀.₇₃N₀.₁₈ on monolayer WS₂", "family": "amorphous insulators on monolayer channels", "design": {"channel": "WS2", "host": "Zn", "guest": null, "share": 0.3, "nitrogen": 0.2}, "what": "one periodic stack of amorphous Zn₁O₀.₇₃N₀.₁₈ and monolayer WS₂, with two interfaces", "formula": "W12Zn84H8N16O64S24", "method": "A stack is periodic, with one perfect trigonal prismatic sheet of 12 formula units between the two faces of a film of the insulator. The film was melted and quenched alone by the learned potential PET-MAD, with every mass set to 25 u, and four hydrogens on each face, which extra anions balance (two H₂O in an oxide). Restraints kept it within 21 Å, the anions apart, and each hydrogen on an anion near its face. That potential, with D3's dispersion, laid the sheet on the film and set the stack's height. Then r²SCAN+rVV10 relaxed its atoms for up to about eight steps at Γ, and r²SCAN at one other k-point lined up the sheet and the film's middle by the potentials at their atoms. The insulator's edges are medians over 5 cells of the glass alone, which PET-MAD quenched and r²SCAN relaxed. They are from PBE0 with 1/ε∞ of exact exchange, in one snapshot of PET-MAD's zero-point and 300 K vibrations. The sheet is cut from the 2H crystal, as r²SCAN+rVV10 relaxes that. Its edges are the free sheet's in HSE06, each moved as spin–orbit coupling moves r²SCAN's. The code is our DFT code, but for the crystal, the spin–orbit shifts and the glass's ε∞, which are VASP's.", "check_against_measurements": {"summary": "This method failed its check, against 20 barriers for holes by photoemission on MoS₂ and WS₂ of one or more layers. A change of insulator was 1.31 eV off (root mean square), where 0.5 was allowed and predicting no change gives 1.28. The values were 1.0 eV off, and the worst, one each of TiO₂ and ZnO, 2.5 eV. Three changes of channel on silica were 0.95 eV off, against 0.57. Six conduction edges by internal photoemission were from 0.4 eV too low to 1.4 eV too high. These figures are from before hydrogen was tethered to the anions in the melt. The channel's gap, which the barrier for electrons subtracts, is unchecked, as are the density, the permittivity and the bonds.", "properties": {}}, "caveats": ["The barriers rest on the dipoles of the film's faces, which the potential and the assumed amount of hydrogen set, and the standard errors leave that out. The potential feels no long-range field, and nothing keeps a film unpolarised. So a stack's barriers are for the film's middle, between faces whose own can differ by 2 eV. An insulator that is grown on a sheet may meet it quite differently, and its screening of the sheet's gap isn't included.", "A stack has a gap if r²SCAN gives it over 0.3 eV at its one k-point. The others are averaged in, and the mean is unsound if they are the majority.", "By our own rule, a cell is partly crystallised if its cations' strongest Bragg peak is over half a perfect crystal's. Glassy ones have 0.15 to 0.4 of it, and some lie between.", "The hybrid's gaps of these glasses can miss those of real films by about 2 eV either way. Silica's is 9.9 eV against a measured 8.9 (Afanas'ev and Stesmans, 2000).", "The quick quench leaves defects in some films, such as molecules of water, or silicon with under four anions."], "this_stack": {"electron_barrier_ev": 0.516, "hole_barrier_ev": -0.447, "r2scan_gap_at_one_k_point_ev": 0.829}, "mean_of_all_stacks": {"electron_barrier_ev": 0.245, "hole_barrier_ev": -0.177, "percent_with_a_gap": 100.0}, "partly_crystallised": false, "strongest_bragg_peak_of_the_cations": 0.197, "closest_pair_across_without_hydrogen": {"atoms": "S–O", "angstrom": 2.81}, "hydrogens_on_no_anion": 0, "oxygens_with_two_or_more_hydrogens": 0, "quench_ps": 16.5, "structure_from_learned_potential": {"lattice_angstrom": [[10.97, 0.0, 0.0], [-5.485, 9.5, 0.0], [0.0, 0.0, 27.548]], "sites_fractional": [["W", 0.191, 0.6955, 0.056], ["S", 0.8563, 0.3635, 0.0015], ["S", 0.8598, 0.3646, 0.1141], ["W", 0.3578, 0.0287, 0.0574], ["S", 0.0238, 0.6964, 0.9999], ["S", 0.0259, 0.696, 0.1138], ["W", 0.1918, 0.1952, 0.0576], ["S", 0.8594, 0.8651, 0.0006], ["S", 0.8569, 0.861, 0.1139], ["W", 0.3582, 0.5288, 0.0556], ["S", 0.025, 0.1947, 0.0009], ["S", 0.0252, 0.1961, 0.114], ["W", 0.5244, 0.8616, 0.0565], ["S", 0.1898, 0.5278, 0.9991], ["S", 0.1928, 0.5307, 0.1124], ["W", 0.525, 0.3633, 0.0567], ["S", 0.191, 0.0291, 0.0011], ["S", 0.1921, 0.0287, 0.1145], ["W", 0.691, 0.6955, 0.0561], ["S", 0.357, 0.3601, 0.9997], ["S", 0.3589, 0.3644, 0.1134], ["W", 0.8585, 0.0296, 0.0581], ["S", 0.5249, 0.6967, 0.9989], ["S", 0.5248, 0.6948, 0.1122], ["W", 0.6917, 0.1966, 0.0584], ["S", 0.3588, 0.8633, 0.9999], ["S", 0.357, 0.8603, 0.1129], ["W", 0.8576, 0.5307, 0.0572], ["S", 0.5268, 0.195, 0.0011], ["S", 0.5241, 0.197, 0.1144], ["W", 0.0253, 0.8626, 0.0575], ["S", 0.6914, 0.5293, 0.9994], ["S", 0.6907, 0.5302, 0.1133], ["W", 0.0251, 0.3624, 0.0566], ["S", 0.6941, 0.0321, 0.0019], ["S", 0.6888, 0.0273, 0.1145], ["Zn", 0.4782, 0.2398, 0.3312], ["Zn", 0.195, 0.9535, 0.5507], ["Zn", 0.007, 0.2352, 0.6566], ["Zn", 0.4776, 0.0557, 0.5641], ["O", 0.9209, 0.2705, 0.9098], ["O", 0.4867, 0.3921, 0.3693], ["O", 0.9117, 0.2412, 0.5239], ["Zn", 0.3241, 0.9088, 0.3699], ["N", 0.7411, 0.0345, 0.2442], ["O", 0.8443, 0.5257, 0.2046], ["O", 0.6268, 0.0715, 0.4596], ["N", 0.4733, 0.4171, 0.5642], ["Zn", 0.4294, 0.5242, 0.3497], ["O", 0.6052, 0.9507, 0.9037], ["N", 0.6709, 0.6098, 0.7224], ["Zn", 0.8167, 0.292, 0.5753], ["O", 0.1502, 0.113, 0.5278], ["O", 0.5909, 0.6945, 0.3194], ["O", 0.226, 0.3201, 0.8619], ["O", 0.1335, 0.6563, 0.2558], ["Zn", 0.5149, 0.84, 0.8481], ["O", 0.5538, 0.9406, 0.5966], ["Zn", 0.0581, 0.3779, 0.3263], ["O", 0.7524, 0.5062, 0.6314], ["Zn", 0.7031, 0.1515, 0.2885], ["Zn", 0.5283, 0.7695, 0.5684], ["Zn", 0.3385, 0.4494, 0.5955], ["O", 0.0695, 0.3656, 0.2115], ["O", 0.8974, 0.3507, 0.2851], ["Zn", 0.9009, 0.486, 0.7797], ["Zn", 0.8979, 0.8789, 0.5917], ["Zn", 0.055, 0.0288, 0.466], ["Zn", 0.1393, 0.6394, 0.708], ["Zn", 0.2328, 0.2871, 0.2866], ["Zn", 0.559, 0.644, 0.2464], ["Zn", 0.9802, 0.2929, 0.7503], ["Zn", 0.1621, 0.5591, 0.6047], ["Zn", 0.6711, 0.4067, 0.2332], ["Zn", 0.3896, 0.878, 0.6417], ["Zn", 0.6401, 0.4154, 0.8405], ["O", 0.9813, 0.4897, 0.5738], ["Zn", 0.8414, 0.4152, 0.6613], ["N", 0.778, 0.6803, 0.4146], ["N", 0.095, 0.2326, 0.7172], ["Zn", 0.2133, 0.8425, 0.2266], ["O", 0.3294, 0.0143, 0.614], ["Zn", 0.5421, 0.0839, 0.9052], ["Zn", 0.387, 0.5744, 0.4765], ["Zn", 0.9812, 0.4802, 0.2274], ["Zn", 0.3944, 0.4898, 0.8552], ["Zn", 0.2974, 0.9589, 0.8479], ["O", 0.3588, 0.6314, 0.5967], ["O", 0.4731, 0.9914, 0.8182], ["Zn", 0.679, 0.127, 0.6948], ["O", 0.1338, 0.8575, 0.3493], ["O", 0.0338, 0.5776, 0.468], ["Zn", 0.691, 0.6448, 0.6559], ["Zn", 0.0633, 0.0463, 0.7218], ["Zn", 0.1508, 0.8594, 0.763], ["O", 0.2722, 0.4705, 0.3036], ["O", 0.9107, 0.9172, 0.3335], ["Zn", 0.6407, 0.1747, 0.8027], ["Zn", 0.3389, 0.0956, 0.6815], ["O", 0.3544, 0.0466, 0.9126], ["O", 0.7701, 0.1507, 0.7589], ["O", 0.0308, 0.1921, 0.3041], ["Zn", 0.1575, 0.3326, 0.4299], ["O", 0.0668, 0.8808, 0.2397], ["Zn", 0.2339, 0.1857, 0.8273], ["Zn", 0.8411, 0.7226, 0.7534], ["O", 0.8309, 0.5379, 0.8838], ["Zn", 0.0382, 0.292, 0.8551], ["O", 0.2152, 0.4108, 0.498], ["Zn", 0.3231, 0.2884, 0.5196], ["O", 0.7615, 0.5616, 0.5201], ["O", 0.3527, 0.4939, 0.7656], ["O", 0.16, 0.1609, 0.4131], ["O", 0.3755, 0.7873, 0.3295], ["Zn", 0.3005, 0.3448, 0.7159], ["Zn", 0.6189, 0.6102, 0.5426], ["Zn", 0.984, 0.83, 0.3935], ["Zn", 0.5389, 0.3494, 0.6207], ["O", 0.9714, 0.689, 0.7907], ["O", 0.0809, 0.5442, 0.3605], ["N", 0.153, 0.944, 0.7022], ["Zn", 0.1053, 0.9791, 0.3012], ["O", 0.6935, 0.366, 0.7769], ["Zn", 0.6562, 0.1613, 0.3949], ["Zn", 0.6686, 0.4766, 0.4055], ["N", 0.8195, 0.229, 0.6463], ["Zn", 0.4873, 0.8752, 0.4785], ["O", 0.9646, 0.2677, 0.41], ["Zn", 0.7309, 0.6554, 0.8858], ["Zn", 0.1114, 0.8491, 0.6422], ["Zn", 0.0522, 0.6715, 0.3185], ["Zn", 0.9272, 0.1983, 0.2425], ["Zn", 0.5562, 0.6306, 0.7727], ["Zn", 0.7831, 0.4123, 0.3229], ["O", 0.055, 0.8493, 0.4597], ["N", 0.0188, 0.8096, 0.5809], ["O", 0.2491, 0.736, 0.7631], ["Zn", 0.7153, 0.7898, 0.4528], ["Zn", 0.7625, 0.7021, 0.343], ["O", 0.8986, 0.9162, 0.7635], ["O", 0.1926, 0.765, 0.8816], ["N", 0.6038, 0.2558, 0.2797], ["Zn", 0.9156, 0.0872, 0.3704], ["O", 0.3273, 0.5147, 0.4094], ["N", 0.4376, 0.298, 0.6849], ["O", 0.8487, 0.6122, 0.3058], ["Zn", 0.9401, 0.4412, 0.4128], ["O", 0.2908, 0.1522, 0.2886], ["O", 0.3361, 0.8007, 0.4273], ["Zn", 0.7432, 0.0444, 0.6116], ["N", 0.5844, 0.5566, 0.842], ["O", 0.9178, 0.0541, 0.6063], ["Zn", 0.9862, 0.9595, 0.8297], ["Zn", 0.2344, 0.5621, 0.7911], ["N", 0.3483, 0.9447, 0.5113], ["O", 0.9044, 0.0777, 0.8413], ["N", 0.7487, 0.3626, 0.3913], ["O", 0.9693, 0.4683, 0.7148], ["Zn", 0.0025, 0.6932, 0.8611], ["Zn", 0.8279, 0.1343, 0.4652], ["Zn", 0.6074, 0.3678, 0.5203], ["Zn", 0.4274, 0.13, 0.2464], ["Zn", 0.7968, 0.0766, 0.8966], ["Zn", 0.8961, 0.6098, 0.5765], ["N", 0.1764, 0.0047, 0.8129], ["N", 0.5565, 0.7367, 0.4973], ["Zn", 0.8177, 0.9354, 0.2769], ["Zn", 0.1931, 0.7873, 0.4733], ["O", 0.4025, 0.9709, 0.2153], ["O", 0.5181, 0.4533, 0.2294], ["O", 0.6919, 0.7433, 0.5991], ["Zn", 0.4494, 0.0939, 0.4646], ["Zn", 0.4475, 0.8809, 0.7565], ["Zn", 0.5956, 0.4082, 0.7257], ["Zn", 0.9022, 0.7003, 0.2373], ["Zn", 0.3041, 0.6504, 0.2724], ["O", 0.6494, 0.255, 0.8696], ["Zn", 0.3534, 0.2344, 0.4106], ["O", 0.6232, 0.2509, 0.5687], ["Zn", 0.5545, 0.9231, 0.218], ["O", 0.7071, 0.0487, 0.3518], ["O", 0.1986, 0.7188, 0.6472], ["Zn", 0.5724, 0.861, 0.3351], ["O", 0.5809, 0.8227, 0.7842], ["Zn", 0.8363, 0.3775, 0.902], ["N", 0.4477, 0.7201, 0.2225], ["Zn", 0.8944, 0.6504, 0.4683], ["Zn", 0.0527, 0.4463, 0.5113], ["O", 0.3475, 0.6473, 0.8553], ["O", 0.0347, 0.4248, 0.8072], ["Zn", 0.0467, 0.1986, 0.5578], ["Zn", 0.7734, 0.9841, 0.7817], ["O", 0.1395, 0.3549, 0.6065], ["Zn", 0.2701, 0.6431, 0.3843], ["O", 0.8649, 0.9855, 0.4432], ["O", 0.9152, 0.8214, 0.8866], ["O", 0.7648, 0.7695, 0.2309], ["O", 0.4365, 0.1048, 0.3876], ["O", 0.4864, 0.9942, 0.6997], ["O", 0.4593, 0.2782, 0.4719], ["H", 0.3999, 0.675, 0.1907], ["H", 0.0868, 0.3572, 0.1777], ["H", 0.7759, 0.8086, 0.1985], ["H", 0.4766, 0.436, 0.1974], ["H", 0.3508, 0.131, 0.9188], ["H", 0.2807, 0.6606, 0.8749], ["H", 0.2021, 0.7904, 0.9156], ["H", 0.9453, 0.8642, 0.9183]]}, "structure_after_r2scan": {"lattice_angstrom": [[10.97, 0.0, 0.0], [-5.485, 9.5, 0.0], [0.0, 0.0, 27.548]], "sites_fractional": [["W", 0.2953, 0.7986, 0.0568], ["S", 0.9592, 0.4651, 0.9992], ["S", 0.9624, 0.4651, 0.1133], ["W", 0.4612, 0.1307, 0.0574], ["S", 0.128, 0.7994, 0.0004], ["S", 0.1284, 0.7977, 0.1142], ["W", 0.295, 0.2987, 0.0567], ["S", 0.9619, 0.9643, 0.0], ["S", 0.9609, 0.9654, 0.1141], ["W", 0.4616, 0.6316, 0.0563], ["S", 0.128, 0.2971, 0.9986], ["S", 0.1284, 0.2991, 0.1121], ["W", 0.6283, 0.9637, 0.0574], ["S", 0.2953, 0.6326, 0.9989], ["S", 0.2922, 0.6295, 0.1122], ["W", 0.6283, 0.4651, 0.057], ["S", 0.2945, 0.1323, 0.0012], ["S", 0.2954, 0.1325, 0.1147], ["W", 0.7943, 0.7976, 0.0569], ["S", 0.4616, 0.4646, 0.9994], ["S", 0.4616, 0.4658, 0.1135], ["W", 0.9612, 0.1315, 0.0564], ["S", 0.6285, 0.7983, 0.9997], ["S", 0.6272, 0.7965, 0.1143], ["W", 0.7947, 0.2983, 0.0569], ["S", 0.4629, 0.9648, 0.0006], ["S", 0.4623, 0.9637, 0.114], ["W", 0.9607, 0.6313, 0.0569], ["S", 0.6269, 0.2971, 0.9999], ["S", 0.6281, 0.2981, 0.1141], ["W", 0.1284, 0.9656, 0.0577], ["S", 0.794, 0.6315, 0.9997], ["S", 0.7949, 0.6316, 0.114], ["W", 0.1268, 0.4642, 0.0551], ["S", 0.7928, 0.1297, 0.0007], ["S", 0.7956, 0.1322, 0.1141], ["Zn", 0.4442, 0.2067, 0.3312], ["Zn", 0.178, 0.9365, 0.5503], ["Zn", 0.9911, 0.2211, 0.6566], ["Zn", 0.4598, 0.0373, 0.5633], ["O", 0.9252, 0.2753, 0.9111], ["O", 0.4497, 0.3582, 0.3677], ["O", 0.8904, 0.2203, 0.5234], ["Zn", 0.29, 0.8778, 0.3691], ["N", 0.697, 0.9861, 0.2464], ["O", 0.804, 0.4768, 0.2024], ["O", 0.6012, 0.0469, 0.4608], ["N", 0.4543, 0.3969, 0.5629], ["Zn", 0.3946, 0.4938, 0.351], ["O", 0.6139, 0.9461, 0.9054], ["N", 0.6614, 0.603, 0.7204], ["Zn", 0.798, 0.2717, 0.5751], ["O", 0.1311, 0.0939, 0.5264], ["O", 0.5576, 0.661, 0.32], ["O", 0.2229, 0.313, 0.8627], ["O", 0.0932, 0.6114, 0.2552], ["Zn", 0.5173, 0.8307, 0.8502], ["O", 0.5361, 0.9248, 0.5974], ["Zn", 0.0165, 0.3379, 0.3323], ["O", 0.7357, 0.4899, 0.6313], ["Zn", 0.6621, 0.1071, 0.2908], ["Zn", 0.5088, 0.7533, 0.5685], ["Zn", 0.3219, 0.4281, 0.5971], ["O", 0.0194, 0.3116, 0.2136], ["O", 0.8578, 0.3073, 0.288], ["Zn", 0.8887, 0.4807, 0.7776], ["Zn", 0.8822, 0.8641, 0.5897], ["Zn", 0.0286, 0.0026, 0.4663], ["Zn", 0.1297, 0.6336, 0.7084], ["Zn", 0.194, 0.2457, 0.2931], ["Zn", 0.5165, 0.5966, 0.2492], ["Zn", 0.9709, 0.2908, 0.7498], ["Zn", 0.1484, 0.5449, 0.6044], ["Zn", 0.6348, 0.3622, 0.2349], ["Zn", 0.3747, 0.8697, 0.6435], ["Zn", 0.6356, 0.4118, 0.8399], ["O", 0.964, 0.4712, 0.5753], ["Zn", 0.8316, 0.4031, 0.6596], ["N", 0.7438, 0.645, 0.4152], ["N", 0.0838, 0.2271, 0.7179], ["Zn", 0.1713, 0.7952, 0.2258], ["O", 0.3144, 0.0036, 0.6138], ["Zn", 0.5444, 0.0737, 0.8977], ["Zn", 0.3614, 0.5522, 0.4771], ["Zn", 0.9395, 0.4325, 0.2298], ["Zn", 0.3872, 0.4823, 0.8479], ["Zn", 0.2913, 0.949, 0.8499], ["O", 0.3442, 0.6117, 0.5986], ["O", 0.4721, 0.9856, 0.8223], ["Zn", 0.6645, 0.1178, 0.6943], ["O", 0.0982, 0.8191, 0.3475], ["O", 0.0094, 0.555, 0.4683], ["Zn", 0.6779, 0.6341, 0.6536], ["Zn", 0.052, 0.0405, 0.7195], ["Zn", 0.1462, 0.8571, 0.7618], ["O", 0.2314, 0.4297, 0.3067], ["O", 0.8739, 0.8732, 0.3329], ["Zn", 0.6342, 0.1705, 0.8006], ["Zn", 0.3186, 0.0885, 0.679], ["O", 0.3629, 0.047, 0.9139], ["O", 0.7617, 0.1452, 0.7581], ["O", 0.9923, 0.1526, 0.3093], ["Zn", 0.128, 0.308, 0.4314], ["O", 0.025, 0.8354, 0.237], ["Zn", 0.2297, 0.1774, 0.8282], ["Zn", 0.8342, 0.718, 0.7503], ["O", 0.8271, 0.5382, 0.8839], ["Zn", 0.0383, 0.2908, 0.8538], ["O", 0.1903, 0.3876, 0.4988], ["Zn", 0.304, 0.2693, 0.5189], ["O", 0.7407, 0.541, 0.5204], ["O", 0.3439, 0.4899, 0.7681], ["O", 0.128, 0.1357, 0.4131], ["O", 0.3407, 0.7539, 0.3284], ["Zn", 0.289, 0.3391, 0.7166], ["Zn", 0.5976, 0.5914, 0.5412], ["Zn", 0.9498, 0.7975, 0.3918], ["Zn", 0.5262, 0.3343, 0.6194], ["O", 0.9622, 0.6832, 0.7889], ["O", 0.0457, 0.5137, 0.361], ["N", 0.1352, 0.9315, 0.7004], ["Zn", 0.0636, 0.9349, 0.2988], ["O", 0.6821, 0.3596, 0.7755], ["Zn", 0.6279, 0.1317, 0.3957], ["Zn", 0.6222, 0.4355, 0.4112], ["N", 0.8043, 0.2137, 0.6459], ["Zn", 0.4605, 0.8506, 0.4786], ["O", 0.9374, 0.245, 0.4092], ["Zn", 0.7287, 0.6585, 0.881], ["Zn", 0.0936, 0.8337, 0.6407], ["Zn", 0.0123, 0.6327, 0.3175], ["Zn", 0.8862, 0.1498, 0.2495], ["Zn", 0.5508, 0.6287, 0.7701], ["Zn", 0.745, 0.3726, 0.325], ["O", 0.0279, 0.8246, 0.4571], ["N", 0.0013, 0.792, 0.5791], ["O", 0.2419, 0.7327, 0.7634], ["Zn", 0.6879, 0.7636, 0.4515], ["Zn", 0.7241, 0.6552, 0.3439], ["O", 0.8899, 0.9102, 0.7632], ["O", 0.1823, 0.7573, 0.8831], ["N", 0.5627, 0.2089, 0.2798], ["Zn", 0.8841, 0.0502, 0.3719], ["O", 0.2978, 0.4901, 0.4106], ["N", 0.4222, 0.2908, 0.6837], ["O", 0.8073, 0.5686, 0.3032], ["Zn", 0.907, 0.4161, 0.4146], ["O", 0.2486, 0.1094, 0.2887], ["O", 0.3093, 0.7753, 0.4269], ["Zn", 0.7262, 0.025, 0.6124], ["N", 0.5808, 0.5534, 0.8395], ["O", 0.9024, 0.0385, 0.6063], ["Zn", 0.9826, 0.957, 0.8272], ["Zn", 0.224, 0.5604, 0.7925], ["N", 0.3268, 0.9241, 0.5109], ["O", 0.9055, 0.08, 0.8402], ["N", 0.7143, 0.3326, 0.3935], ["O", 0.9595, 0.4602, 0.714], ["Zn", 0.9967, 0.6913, 0.8582], ["Zn", 0.8027, 0.1117, 0.4654], ["Zn", 0.5866, 0.3476, 0.5206], ["Zn", 0.3827, 0.0821, 0.2486], ["Zn", 0.8026, 0.0799, 0.8962], ["Zn", 0.8783, 0.5922, 0.5755], ["N", 0.1738, 0.9965, 0.8137], ["N", 0.5316, 0.7145, 0.4973], ["Zn", 0.7675, 0.8801, 0.2787], ["Zn", 0.1682, 0.7671, 0.4729], ["O", 0.3592, 0.9272, 0.214], ["O", 0.4802, 0.4075, 0.2339], ["O", 0.675, 0.7286, 0.5967], ["Zn", 0.4266, 0.074, 0.4639], ["Zn", 0.4419, 0.8747, 0.7586], ["Zn", 0.5837, 0.4003, 0.7237], ["Zn", 0.8603, 0.6541, 0.2348], ["Zn", 0.2636, 0.6068, 0.2742], ["O", 0.6525, 0.2537, 0.8677], ["Zn", 0.3192, 0.2025, 0.4105], ["O", 0.6052, 0.2321, 0.5689], ["Zn", 0.5085, 0.8763, 0.2217], ["O", 0.6737, 0.0126, 0.3542], ["O", 0.1853, 0.7071, 0.6467], ["Zn", 0.5363, 0.8266, 0.3367], ["O", 0.5769, 0.8185, 0.785], ["Zn", 0.8413, 0.3798, 0.8965], ["N", 0.4071, 0.6727, 0.2233], ["Zn", 0.8685, 0.6257, 0.4676], ["Zn", 0.0304, 0.4267, 0.5122], ["O", 0.3438, 0.6443, 0.8559], ["O", 0.0241, 0.422, 0.8081], ["Zn", 0.0304, 0.1829, 0.5572], ["Zn", 0.769, 0.9824, 0.7807], ["O", 0.1227, 0.3365, 0.6061], ["Zn", 0.2339, 0.6138, 0.3855], ["O", 0.8382, 0.9607, 0.4424], ["O", 0.9103, 0.8223, 0.8854], ["O", 0.7214, 0.7217, 0.2297], ["O", 0.4025, 0.0733, 0.3879], ["O", 0.4739, 0.9841, 0.7014], ["O", 0.4448, 0.2648, 0.4685], ["H", 0.3565, 0.6272, 0.192], ["H", 0.0518, 0.3058, 0.1816], ["H", 0.7227, 0.7648, 0.1989], ["H", 0.4327, 0.3874, 0.203], ["H", 0.3657, 0.1363, 0.914], ["H", 0.2783, 0.6555, 0.8768], ["H", 0.1834, 0.78, 0.9171], ["H", 0.9424, 0.8703, 0.9162]]}, "definitions": "The barrier for holes is the channel's valence edge less the insulator's, and that for electrons is the insulator's conduction edge less the channel's. By our own rule, the glass's valence edge passes over one filled level for every 20 anions, which in oxides usually puts it 0.2 to 0.7 eV under the highest, and with nitrogen can put it further. Its conduction edge passes over up to as many empty levels that are spread over fewer than ten atoms.", "run_times": ["r²SCAN and HSE06 on the channel in our DFT code, 2 runs (3 to 12 atoms): 22 to 28 s each on 16 vCPUs (AMD EPYC, Intel Xeon).", "melt, quench and vibrations of the glass with PET-MAD, 6 runs (147 atoms): 2,649 to 4,424 s each on 4 vCPUs (AMD EPYC).", "r²SCAN relaxation of the glass in our DFT code, with no result: 371 s on 16 vCPUs (AMD EPYC).", "r²SCAN relaxation of the glass in our DFT code, 5 runs (147 atoms): 238 to 810 s each on 16 vCPUs (AMD EPYC, Intel Xeon).", "levels of the glass in our DFT code, once with HSE06 and twice with dielectric-dependent PBE0, 5 runs (147 atoms): 733 to 990 s each on 16 vCPUs (AMD EPYC).", "melt and quench of the film with PET-MAD, 16 runs (172 atoms): 2,183 to 4,288 s each on 4 vCPUs (AMD EPYC).", "relaxation of the sheet on the film with PET-MAD and D3, 16 runs (208 atoms): 386 to 976 s each on 4 vCPUs (AMD EPYC, Intel Xeon).", "r²SCAN+rVV10 relaxation of the stack in our DFT code, 16 runs (208 atoms): 102 to 219 s each on 16 vCPUs (AMD EPYC, Intel Xeon)."]}